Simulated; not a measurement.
{"formula": "Ca3InP", "space_group": "C2/m", "property": "Bader charges", "method": {"name": "r²SCAN+rVV10, with Bader's analysis of the density", "program": "our DFT code", "known_error": "In our tests on over 100 crystals, our DFT code's and VASP's mean charges of an element differed by 0.01 e in the median, and by about 0.3 e at most, in perchlorates, where our DFT code's match a calculation with all the electrons."}, "notes": ["Sites are numbered by element in the order of the structure's list, and are given only where an element's atoms differ by 0.05 e or more.", "A Bader charge is not an oxidation state: in a salt it's usually smaller, and in an alloy it also counts how the atoms share the space.", "Our own script averages the atoms' charges, and gives any maximum of the density on a bond between two like atoms of a non-metal or metalloid to those atoms.", "Electrons between the atoms, as in an electride, count as an atom's unless the density has a maximum there."], "values": {"mean_charges_e": {"Ca": 1.35, "In": -1.91, "P": -2.14}, "charges_of_unlike_sites_e": {"Ca1": 1.34, "Ca2": 1.32, "Ca3": 1.39}, "mean_basin_volumes_Å3": {"Ca": 17.1, "In": 58.6, "P": 41.6}}, "structure": {"cell": {"a": 12.682, "b": 5.657, "c": 8.959, "beta": 109.54}, "sites": [["Ca", "4i", 0.0942, 0, 0.2185], ["Ca", "4i", 0.1728, 0, 0.6434], ["Ca", "4i", 0.3665, 0, 0.1029], ["In", "4i", 0.4027, 0, 0.5549], ["P", "4i", 0.1357, 0, 0.9322]], "relaxed_in": "r²SCAN+rVV10", "starting_structure": "a calculated one from the Alexandria database"}, "ground_state": {"method": "r²SCAN+rVV10", "program": "our DFT code", "energy_above_hull_meV_per_atom": 91, "magnetic_order": "none"}, "run_times": {"this_property": ["Our DFT code, r²SCAN+rVV10 single point with Bader charges (10 atoms, 324 k-points): 17 s on 16 vCPUs (AMD EPYC)."]}}